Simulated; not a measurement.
{"formula": "AgHg2AlS4", "space_group": "I-42m", "property": "point defect", "of": {"defect": "N on S's site"}, "method": {"name": "HSE06 supercell at one k-point, with the atoms held where r²SCAN left them after a search in PBEsol, and corrected for its size", "program": "VASP 6.6.1, with our DFT code for the band gap and the permittivities, and pydefect 0.10.1 for the correction", "known_error": "Only two deep acceptors' levels were checked, which were 0.06 and 0.13 eV deeper than measured; it binds localised holes less deeply than our study in r²SCAN, by up to 2 eV in the widest gaps."}, "notes": ["Charges from +3 to −1 were calculated, in a supercell of 48 atoms whose images lie 10.8 Å apart. There, at one mean-value k-point, away from Γ, VASP relaxed 17 defect structures with PBEsol, and then, with r²SCAN, the best at each charge that the defect held. A relaxation stops, often at its first step in the second functional, once it is predicted to gain under 4 meV more in the first or 8 meV in the second, and that gain is counted. One that runs out of steps may have up to 50 meV left. The size correction (after Kumagai and Oba) uses a static permittivity of 12.3 to 17.8 by axis.", "Only the nearest neighbours are listed, so longer bonds may be left out.", "The remaining notes are on the crystal's structure and ground state.", "r²SCAN puts Cu's and Ag's filled d levels too high, so such a compound's gap is typically 0.6 to 1.1 eV too narrow, and can close."], "values": {"host_band_gap_eV": 1.57, "stable_charges": [1, -1], "further_charges_may_be_stable": true, "transition_levels": [{"charges": "+1/-1", "above_valence_band_eV": 0.53, "below_conduction_band_eV": 1.03}]}, "structure": {"cell": {"a": 5.837, "c": 11.056}, "sites": [["Ag", "2a", 0, 0, 0], ["Hg", "4d", 0, 0.5, 0.25], ["Al", "2b", 0, 0, 0.5], ["S", "8i", 0.2283, 0.2283, 0.3865]], "relaxed_in": "r²SCAN", "starting_structure": "a calculated one, made by putting other elements into a structure from the Materials Project or the Crystallography Open Database and relaxing it with the learned potential PET-OMat"}, "ground_state": {"method": "r²SCAN", "program": "our DFT code", "energy_above_hull_meV_per_atom": 22, "magnetic_order": "none"}, "notes_on_the_results": {"notes": ["VASP then ran HSE06 on four of the defect's structures and on the perfect cell, with the atoms held. Those are the states that were stable in r²SCAN or might become so, and the hybrid hasn't tested any other charge. The valence-band top is the perfect cell's highest level, moved by r²SCAN's step from its k-point to the true top, and the gap of 1.6 eV is HSE06's by our DFT code. These values leave out spin–orbit coupling, which narrows the ground state's gap by 0.03 eV.", "As the Fermi level rises through the gap, the defect's charge goes from +1 to −1. (+1/−1) lies 0.53 eV above the valence-band top and 1.03 eV below the conduction-band bottom. It takes more than one electron at once, but there the charge 0 lies 0.10 eV higher, so near that a negative U isn't shown.", "Counting from the valence-band top, the study from r²SCAN's energies, in the same gap, has (+1/0) at 0.34 eV; (0/−1) at 0.54 eV. That study's energy at a charge of 0 isn't plain r²SCAN's, whose self-interaction tends to spread a carrier. The trapped hole's energy is taken from its orbital, as calculated in the same structure without that carrier.", "At a charge of −1, it has 1 Al at 1.82 Å, 2 Hg at 2.18 Å and 1 Ag at 2.28 Å, where S had 1 Al at 2.26 Å, 2 Hg at 2.56 Å and 1 Ag at 2.57 Å. At a charge of +1, it has 1 S at 1.77 Å, 1 Al at 1.84 Å, 1 Hg at 2.19 Å and 1 Ag at 2.40 Å, where S had 1 Al at 2.26 Å, 2 Hg at 2.56 Å and 1 Ag at 2.57 Å (of which 1 Hg is now 4.28 Å away), and lies 1.1 Å off the site, and one S atom has moved 0.9 Å towards the defect's site.", "With self-interaction taken out, the study in r²SCAN traps a hole 0.54 eV from the valence-band top, at a charge of 0. Methods can differ by half an eV or more on such a carrier, even on one structure."]}, "run_times": {"this_property": ["Our DFT code, HSE06 single point with band energies (8 atoms, 75 k-points, bands at 2 k-points): 39 s on 16 vCPUs (AMD EPYC).", "Our DFT code, r²SCAN single point with band energies (8 atoms, 5×5×5 k-mesh, bands at 4 k-points): 10 s on 4 vCPUs (AMD EPYC).", "Our DFT code, r²SCAN DFPT Γ-point phonons, permittivity and Born charges with their ground state (8 atoms, 147 k-points, 8×8×8 k-mesh for the density and further k-points of its own for the field's response): 38 s on 16 vCPUs (AMD EPYC).", "Our DFT code, r²SCAN DFPT Γ-point phonons with their ground state (8 atoms, 432 k-points): 45 s on 16 vCPUs (AMD EPYC).", "pydefect, finite-size charge corrections, 24 runs: 2 to 5 s each on 4 vCPUs, summing to 67 s.", "Its runs, timed or not, include those on the perfect crystal, and the semilocal search for the defect's structures."]}}